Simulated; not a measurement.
{"formula": "In2AsP", "space_group": "R3m", "property": "point defect", "of": {"defect": "As vacancy"}, "method": {"name": "HSE06 supercell at one k-point, with the atoms held where r²SCAN+rVV10 left them after a search in PBEsol, and corrected for its size", "program": "VASP 6.6.1, with our DFT code for the band gap and the permittivities, and pydefect 0.10.1 for the correction", "known_error": "Seven anion vacancies' levels were 0.5 eV from measured ones on average."}, "caution": "Some of these results are doubtful; see the notes after them.", "values": {"host_band_gap_eV": 0.83, "stable_charges": [3, 1, -1], "further_charges_may_be_stable": true, "transition_levels": [{"charges": "+3/+1", "above_valence_band_eV": 0.05, "below_conduction_band_eV": 0.78}, {"charges": "+1/-1", "above_valence_band_eV": 0.75, "below_conduction_band_eV": 0.08}]}, "structure": {"cell": {"a": 4.23, "c": 20.728}, "sites": [["In", "3a", 0, 0, 0], ["In", "3a", 0, 0, 0.4955], ["As", "3a", 0, 0, 0.6224], ["P", "3a", 0, 0, 0.1231]], "relaxed_in": "r²SCAN+rVV10", "starting_structure": "a calculated one from the Alexandria database"}, "ground_state": {"method": "r²SCAN+rVV10", "program": "our DFT code", "energy_above_hull_meV_per_atom": 6, "magnetic_order": "none"}, "notes_on_the_results": {"notes": ["Charges from +3 to −3 were calculated, in a supercell of 48 atoms whose images lie 11.2 Å apart. There, at one mean-value k-point, away from Γ, VASP relaxed 19 defect structures with PBEsol, and then, with r²SCAN+rVV10, the best at each charge that the defect held. A relaxation stops, often at its first step in the second functional, once it is predicted to gain under 4 meV more in the first or 8 meV in the second, and that gain is counted. One that runs out of steps may have up to 50 meV left. The size correction (after Kumagai and Oba) uses a static permittivity of 13.9 to 14.0 by axis. Across a direct gap of only 0.54 eV that permittivity may be too large, and so the correction too small.", "VASP then ran HSE06 on four of the defect's structures and on the perfect cell, with the atoms held. Those are the states that were stable in r²SCAN or might become so, and the hybrid hasn't tested any other charge. The valence-band top is the perfect cell's highest level, moved by r²SCAN's step from its k-point to the true top, and the gap of 0.8 eV is HSE06's by our DFT code.", "As the Fermi level rises through the gap, the defect's charge goes from +3 to +1, then −1. (+3/+1) lies 0.05 eV above the valence-band top and 0.78 eV below the conduction-band bottom. It takes more than one electron at once (negative U), and there the charge +2 lies at most 0.05 eV higher (as +1 with a free hole). (+1/−1) lies 0.75 eV above the valence-band top and 0.08 eV below the conduction-band bottom. It takes more than one electron at once, but there the charge 0 lies 0.01 eV higher, so near that a negative U isn't shown.", "Counting from the valence-band top, the study from r²SCAN+rVV10's energies, in the same gap, has (+1/0) at 0.58 eV; (0/−1) at 0.62 eV.", "At a charge of +3, its 4 nearest In (at first 2.61 Å away) move about 0.45 Å outwards. At a charge of +1, its 4 nearest In (at first 2.61 Å away) move by up to 0.4 Å outwards and 0.5 Å inwards. At a charge of −1, its 4 nearest In (at first 2.61 Å away) move about 0.45 Å inwards.", "That near the valence-band top, and at so high a charge, (+3/+1) may not lie in the gap at all, given the error of the correction for the cell's size.", "The level (+1/−1) lies so near the conduction-band bottom that the charge −1 may not be stable.", "Another form of this crystal is 4 meV per atom lower, so this one may be unstable to a distortion that this supercell can't hold.", "The remaining notes are on the crystal's structure and ground state.", "At its size, the gap in r²SCAN+rVV10 is typically 20 to 40% too narrow, by our tests, and can be under half the real one."]}, "run_times": {"this_property": ["Our DFT code, r²SCAN single point, 2 runs (4 atoms): 6 s (108 k-points) and 7 s (392 k-points) on 4 vCPUs (AMD EPYC).", "Our DFT code, r²SCAN single point with band energies, 5 runs (4 atoms): from 6 s (242 k-points, bands at 19 k-points) to 13 s (242 k-points, bands at 150 k-points) on 4 vCPUs (AMD EPYC), summing to 38 s.", "Our DFT code, HSE06 single point with band energies (4 atoms, 196 k-points, bands at 2 k-points): 26 s on 16 vCPUs (AMD EPYC).", "Our DFT code, r²SCAN DFPT Γ-point phonons, permittivity and Born charges with their ground state (4 atoms, 392 k-points, further k-points of its own for the field's response): 47 s on 16 vCPUs (AMD EPYC).", "pydefect, finite-size charge corrections, 25 runs: 2 to 3 s each on 4 vCPUs, summing to 64 s.", "Its runs, timed or not, include those on the perfect crystal, and the semilocal search for the defect's structures."]}}